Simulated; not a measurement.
{"formula": "BaCuScS3", "space_group": "Cmcm", "property": "quasiparticle band gap", "method": {"name": "G₀W₀ from r²SCAN with the DFT code's correction for the incomplete basis, without phonons or spin–orbit coupling, but for the values that name the coupling", "program": "The DFT code, with the basis correction from", "known_error": "In our tests on 40 compounds of Cu, G₀W₀ from r²SCAN with the basis correction and the self-energy's diagonal alone missed 26 measured band gaps by 0.3 eV on average (by 14% in the median) and by 0.8 at worst, and was too wide in 6 and too narrow in 20. It lay from 0.19 eV below to 0.78 eV above the 14 measured optical gaps, which excitons can lower, and differed from them by 7% in the median. Spin–orbit coupling was included in those tests."}, "notes": ["For the gap with spin–orbit coupling, each band edge is moved as the coupling moves it in r²SCAN.", "Excitons absorb light below this gap: by some tens of meV in a covalent semiconductor, by up to several tenths of an eV in an oxide, and by 1 to 4 eV where molecular ions or separate groups, such as NO₂⁻ or VO₄³⁻, hold them.", "Coordinates of k are in the reciprocal axes of the conventional cell."], "values": {"band_gap_eV": 2.08, "gap_type": "indirect", "valence_top_at": "Γ", "conduction_bottom_at": "zone-boundary point k = (0, 1, 0)", "least_direct_gap_eV": 2.25, "least_direct_gap_at": "zone-boundary point k = (0, 1, 0)", "numerical_error_eV": 0.25, "quasiparticle_weight_at_valence_top": 0.73, "quasiparticle_weight_at_conduction_bottom": 0.76, "gap_between_the_same_states_in_r²SCAN_eV": 1.06, "gap_between_the_same_states_with_bare_exchange_eV": 10.0, "band_gap_with_spin_orbit_eV": 2.08, "least_direct_gap_with_spin_orbit_eV": 2.25}, "measured": ["Measured: band gap 2.06 eV (powder, diffuse reflection spectroscopy).", "Measured: optical gap 2.06 eV (at an unstated temperature, by diffuse reflectance, on a powder)."], "structure": {"cell": {"a": 3.894, "b": 13.446, "c": 9.804}, "sites": [["Ba", "4c", 0, 0.256, 0.25], ["Cu", "4c", 0, 0.5329, 0.25], ["Sc", "4a", 0, 0, 0], ["S", "4c", 0, 0.9375, 0.25], ["S", "8f", 0, 0.3732, 0.5544]], "relaxed_in": "r²SCAN", "starting_structure": "a calculated one from the Materials Project"}, "ground_state": {"method": "r²SCAN", "program": "dft", "energy_above_hull_meV_per_atom": 0, "band_gap_eV": 1.06, "magnetic_order": "none"}, "notes_on_the_results": {"notes": ["On 48 k-points, with the screening and the empty bands cut off at 100 eV, G₀W₀'s gap is an unconverged 1.75 eV between the final edge states. Extrapolating the mesh, from 24 and 48 points, changes that by +0.01 eV. The DFT code's own correction for the incomplete basis, taken from two further runs on that finer mesh, one without it and one with it and with the program's own choice of bands and screening cutoff, changes it by +0.32 eV. The numerical error is about ±0.25 eV, mostly from the basis. The basis's share of that error isn't measured for this crystal, but is taken as 40% of the correction, and at least 0.25 eV.", "The compact d levels of Cu converge very slowly with the basis in GW, so where they form a band edge, the gap rests on the DFT code's correction for that basis, and may be off by a few tenths of an eV.", "Spin–orbit coupling changes r²SCAN's gap by under 0.02 eV.", "As is usual, this G₀W₀ takes only the self-energy's diagonal, and linearises the quasiparticle equation. The weights Z are from the runs without the basis correction.", "The DFT code gives the quasiparticle levels and their correction for the basis, and our own scripts extrapolate them in k-points and interpolate them onto a denser mesh of k-points."]}, "run_times": {"this_property": ["G₀W₀@r²SCAN quasiparticle energies with their ground state (12 atoms, 24 k-points, 641 bands, 100 eV screening cutoff): 77 s on 4 vCPUs (AMD EPYC).", "G₀W₀@r²SCAN quasiparticle energies with their ground state (12 atoms, 48 k-points, 641 bands, 100 eV screening cutoff): 38 s on 16 vCPUs (AMD EPYC).", "r²SCAN single point with band energies (12 atoms, 48 k-points, bands at 11 k-points): 11 s on 4 vCPUs (AMD EPYC).", "G₀W₀@r²SCAN quasiparticle energies without the basis correction, with their ground state (12 atoms, 48 k-points, 641 bands, 100 eV screening cutoff): 1.9 min on 4 vCPUs (Intel Xeon).", "G₀W₀@r²SCAN quasiparticle energies with the basis correction, with their ground state (12 atoms, 48 k-points, 383 bands, 100 eV screening cutoff): 82 s on 4 vCPUs (Intel Xeon).", "r²SCAN+SOC single point with band energies (12 atoms, 48 k-points, with a search for the band edges over many further k-points): 15 s on 16 vCPUs (AMD EPYC).", "Together these used 33 vCPU-minutes."]}}